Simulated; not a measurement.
{"formula": "CaZnGe2O6", "space_group": "C2/c", "property": "surface energy and band edges", "of": {"face": "(0 1 0)", "termination": "2 O, with Ca at 0.61 Å beneath it as cut"}, "method": {"name": "r²SCAN on a slab, with HSE06 for the band edges that are marked so", "program": "dft", "known_error": "In our tests on ten faces, ionisation energies were on average 0.4 eV off in HSE06 and 0.8 in r²SCAN, and up to 1.1 and 1.7 too low (MgO), and seven faces' affinities 0.3 and 0.4 eV off on average, and up to 0.9 and 1.2; the surface energy is untested."}, "notes": ["The band edges are the crystal's own, and leave out the face's states in the gap.", "The cut isn't flat, but goes round some atoms.", "The cut breaks 7.5 Ca–O (2.36 Å) and 7.5 Zn–O (2.07 Å) bonds per nm², for the two new faces together.", "The slab is bare and stoichiometric. A learned potential (PET-OMat) chose its cut and starting positions, from which r²SCAN relaxed it, with its middle held. A reconstruction may have been missed.", "The remaining notes are on the crystal's structure and ground state.", "The gap in r²SCAN is typically 20 to 30% too narrow, by our tests."], "structure": {"cell": {"a": 10.173, "b": 8.958, "c": 5.434, "beta": 105.26}, "sites": [["Ca", "4e", 0, 0.1956, 0.25], ["Zn", "4e", 0, 0.5916, 0.25], ["Ge", "8f", 0.2157, 0.0986, 0.7732], ["O", "8f", 0.1085, 0.4076, 0.1343], ["O", "8f", 0.1372, 0.2631, 0.6564], ["O", "8f", 0.1413, 0.0294, 0.0153]], "relaxed_in": "r²SCAN", "starting_structure": "a measured one from the Crystallography Open Database", "slab": {"atoms": 100, "thickness_A": 22.4, "surface_cell": {"a": 5.43, "b": 10.17, "gamma": 74.7}}}, "values": {"surface_energy_J_per_m2": 0.84, "ionisation_energy_eV": 7.34, "electron_affinity_eV": 4.06, "ionisation_energy_hse06_eV": 8.24, "electron_affinity_hse06_eV": 3.73, "gap_at_face_eV": 3.12, "filled_surface_states_above_valence_top_eV": 0.17, "tensile_surface_stress_averaged_over_directions_N_per_m": 1.3, "outer_atoms_move_out_from_slab_middle_A": {"O": -0.01}}, "ground_state": {"method": "r²SCAN", "program": "dft", "energy_above_hull_meV_per_atom": 10, "magnetic_order": "none"}, "run_times": {"this_property": ["The learned potential PET-OMat, first guess at the structure, which DFT may not use (20 atoms): 12 s on 4 vCPUs (AMD EPYC).", "The learned potential PET-OMat, screening and relaxations of candidate slabs, 4 runs: from 2.5 min (at most 128 atoms, 1 face) to 15 min (at most 128 atoms, 15 faces) on 16 vCPUs (AMD EPYC), summing to 26 min.", "r²SCAN relaxation in a fixed cell, 8 runs (cell with vacuum): from 17 s (40 atoms, 9 k-points, 6 steps) to 60 s (100 atoms, 9 k-points, 6 steps) on 16 vCPUs (AMD EPYC), summing to 4.1 min.", "r²SCAN single point, 10 runs (cell with vacuum): from 15 s (40 atoms, 12 k-points) to 42 s (100 atoms, 8 k-points) on 16 vCPUs (AMD EPYC), summing to 4.0 min.", "r²SCAN single point, 5 runs: from 10 s (20 atoms, 48 k-points) to 28 s (40 atoms, 6 k-points, cell with vacuum) on 4 vCPUs (AMD EPYC), summing to 87 s.", "r²SCAN single point with band energies, 4 runs (cell with vacuum): from 57 s (60 atoms, 12 k-points, bands at 29 k-points) to 1.7 min (100 atoms, 9 k-points, bands at 20 k-points) on 16 vCPUs (AMD EPYC), summing to 5.3 min.", "r²SCAN single point with band energies, 2 runs (20 atoms, bands at 1 k-point): 8 s (30 k-points) and 13 s (36 k-points) on 4 vCPUs (AMD EPYC).", "HSE06 single point with band energies (20 atoms, 30 k-points, bands at 1 k-point): 22 s on 16 vCPUs (AMD EPYC).", "HSE06 single point, 4 runs (cell with vacuum): from 2.9 min (40 atoms, 6 k-points) to 16 min (60 atoms, 6 k-points) on 16 vCPUs (AMD EPYC), summing to 35 min.", "Together these used 20 vCPU-hours.", "These runs were for 4 cuts of its faces together."]}}